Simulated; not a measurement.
{"formula": "Ca4RhZn3", "space_group": "Pmm2", "property": "electric field gradients and quadrupole couplings", "method": {"name": "r²SCAN", "program": "dft", "known_error": "In our tests on 74 crystals, 83 quadrupole couplings of various elements lay typically 10% from the measured ones, and within 25% four times in five, though small ones can be far off."}, "notes": ["The gradients are for atoms at rest. Vzz is the tensor's principal value of largest size. A coupling is the size of eQVzz/h, for the isotope's tabulated quadrupole moment Q (Stone, IAEA, INDC(NDS)-0833, 2021). A site's number counts its element's sites in the structure's order."], "caution": "Some of these results are doubtful; see the notes after them.", "structure": {"cell": {"a": 4.229, "b": 4.288, "c": 11.064}, "sites": [["Ca", "1a", 0, 0, 0], ["Ca", "1b", 0, 0.5, 0.3068], ["Ca", "1c", 0.5, 0, 0.5324], ["Ca", "1d", 0.5, 0.5, 0.7994], ["Rh", "1a", 0, 0, 0.7187], ["Zn", "1b", 0, 0.5, 0.6028], ["Zn", "1c", 0.5, 0, 0.2211], ["Zn", "1d", 0.5, 0.5, 0.0973]], "relaxed_in": "r²SCAN", "starting_structure": "a calculated one from the Alexandria database"}, "values": {"sites": {"Ca1": {"Vzz_1e21_V_per_m2": -0.92, "asymmetry": 0.09, "isotope": "43Ca", "quadrupole_coupling_size_MHz": 0.911, "highest_NQR_line_MHz": 0.195}, "Ca2": {"Vzz_1e21_V_per_m2": -0.72, "asymmetry": 0.35, "isotope": "43Ca", "quadrupole_coupling_size_MHz": 0.709, "highest_NQR_line_MHz": 0.15}, "Ca3": {"Vzz_1e21_V_per_m2": 1.44, "asymmetry": 0.88, "isotope": "43Ca", "quadrupole_coupling_size_MHz": 1.42, "highest_NQR_line_MHz": 0.28}, "Ca4": {"Vzz_1e21_V_per_m2": -1.31, "asymmetry": 0.85, "isotope": "43Ca", "quadrupole_coupling_size_MHz": 1.3, "highest_NQR_line_MHz": 0.257}, "Rh": {"Vzz_1e21_V_per_m2": 2.73, "asymmetry": 0.66}, "Zn1": {"Vzz_1e21_V_per_m2": -6.1, "asymmetry": 0.93, "Vzz_axis": "along b", "isotope": "67Zn", "quadrupole_coupling_size_MHz": 18.0, "highest_NQR_line_MHz": 4.81}, "Zn2": {"Vzz_1e21_V_per_m2": 4.1, "asymmetry": 0.53, "Vzz_axis": "along a", "isotope": "67Zn", "quadrupole_coupling_size_MHz": 12.1, "highest_NQR_line_MHz": 3.46}, "Zn3": {"Vzz_1e21_V_per_m2": 4.09, "asymmetry": 0.31, "Vzz_axis": "along a", "isotope": "67Zn", "quadrupole_coupling_size_MHz": 12.1, "highest_NQR_line_MHz": 3.55}}}, "ground_state": {"method": "r²SCAN", "program": "dft", "energy_above_hull_meV_per_atom": 21, "magnetic_order": "none"}, "notes_on_the_results": {"notes": ["At Ca1, Ca2, Ca3, Ca4 and Rh, a coarser mesh of k-points may change the gradient by up to a quarter, or by 0.04 × 10²¹ V/m² where it is small.", "Where the asymmetry is near 1, Vzz's sign and axis say little."]}, "run_times": {"this_property": ["r²SCAN single point with electric field gradients, 2 runs (8 atoms): 19 s (968 k-points) and 32 s (1,960 k-points) on 16 vCPUs (AMD EPYC)."]}}